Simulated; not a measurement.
{"formula": "AgZn2Cl5", "space_group": "Cmcm", "property": "band gap", "method": {"name": "HSE06, without phonons or spin–orbit coupling, but for the values that name the coupling", "program": "dft"}, "notes": ["Coordinates of k are in the reciprocal axes of the conventional cell."], "values": {"band_gap_eV": 4.52, "gap_type": "indirect", "valence_top_at": "zone-boundary point k = (0, 1, 0)", "conduction_bottom_at": "Γ", "least_direct_gap_eV": 4.56, "least_direct_gap_at": "Γ", "band_gap_with_spin_orbit_eV": 4.48}, "structure": {"cell": {"a": 3.645, "b": 12.91, "c": 17.449}, "sites": [["Ag", "4c", 0, -0.0066, 0.25], ["Zn", "8f", 0, 0.2511, 0.1258], ["Cl", "4c", 0, 0.3291, 0.25], ["Cl", "8f", 0, 0.0815, 0.1242], ["Cl", "8f", 0, 0.1726, 0.5724]], "relaxed_in": "r²SCAN+rVV10", "starting_structure": "a calculated one from the Alexandria database"}, "ground_state": {"method": "r²SCAN+rVV10", "program": "dft", "energy_above_hull_meV_per_atom": 70, "band_gap_eV": 3.48, "magnetic_order": "none"}, "notes_on_the_results": {"notes": ["The gap with spin–orbit coupling is HSE06's, less the 0.04 eV that the coupling takes from the gap in r²SCAN on this structure."], "on_the_method": {"known_error": "In our tests on ten ionic halides to which it gave 4 to 6 eV, HSE06 was 1.1 to 2.6 eV narrower than the measured band gap."}}, "run_times": {"this_property": ["HSE06 single point with band energies (16 atoms, 20 k-points, bands at 6 k-points): 32 s on 16 vCPUs (Intel Xeon).", "r²SCAN single point, 2 runs (16 atoms): 17 s (40 k-points) and 29 s (120 k-points) on 4 vCPUs (Intel Xeon).", "r²SCAN single point with band energies (16 atoms, 40 k-points, bands at 44 k-points): 10 s on 16 vCPUs (Intel Xeon).", "r²SCAN single point with band energies (16 atoms, 40 k-points, bands at 24 k-points): 29 s on 4 vCPUs (Intel Xeon).", "r²SCAN+SOC single point with band energies (16 atoms, 40 k-points, with a search for the band edges over many further k-points): 38 s on 16 vCPUs (Intel Xeon).", "Together these used 26 vCPU-minutes.", "Of these, the runs added for a study of the band edges with spin–orbit coupling (methods run: r²SCAN, r²SCAN+SOC) used 18 vCPU-minutes.", "A calculation may also rest on runs that weren't added for it."]}}